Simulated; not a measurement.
{"formula": "Sr10CuFe4O20", "space_group": "I4/m", "property": "orbital make-up of the electronic states", "method": {"name": "r²SCAN+U (U = 3 eV on Cu and 2.5 eV on Fe), with Löwdin's projections of the states", "program": "our DFT code", "known_error": "In our tests on eleven compounds of Cr to Ni, VASP's U, which acts on other orbitals than our DFT code's, gave the d states 1 to 9 points more of the valence edge, in one made the lowest empty state another band's, and moved the d states' centre up by up to 0.4 eV and the anion's p down by up to 0.6 in the five where those were compared, while another choice of orbitals often changes a share by 10 to 60% of itself."}, "notes": ["Our DFT code projects the states on free atoms' orbitals, made orthogonal by Löwdin's method, and our own script averages over energy, so counts and shares are approximate.", "A shell's centre is the mean energy of the middle 80% of its filled states, over all its element's atoms, and its marks are the means around their 10% and 90% points. Its count includes its share of the bonds, so a formally empty shell has one too.", "What a shell has below the lowest energy that is counted, as in the 2s bands of N, O and F, is left out, so its count can be short.", "Energies are from the Fermi level, and states are counted down to −12 eV. A shell may have gaps between its marks, so its centre is a mean and needn't be a level. Weight in a distant band can pull a mark far out, and the centre too.", "The U lowers the filled states of the shell that it acts on and raises the empty ones, so these figures depend on its size.", "Densities of states are of both spins, and are converged to about 5%, except beside narrow peaks and in dips. Those at the Fermi level are averaged over about 0.1 eV, so beside a steep edge they take in its tail.", "The rest of the states lies in shells that aren't named, such as most elements' outer s, or in no orbital, as between the atoms. Most metals' empty p shells aren't projected on, so their neighbours' counts and shares take in part of that weight.", "The empty d shell of Sr is projected on for the shares, and not for the counts.", "The d shell of Sr is wide enough to take in part of the neighbours' states, so its weight at the Fermi level can be too high.", "The remaining notes are on the crystal's structure and ground state.", "r²SCAN+U can choose the wrong magnetic order, or give one to a crystal that really has none."], "caution": "The crystal's structure or ground state is in some doubt; see the notes after the results.", "structure": {"cell": {"a": 8.614, "c": 12.387}, "sites": [["Sr", "4e", 0, 0, 0.3578], ["Sr", "16i", 0.0975, 0.2947, 0.1423], ["Cu", "2a", 0, 0, 0], ["Fe", "8h", 0.1995, 0.6002, 0], ["O", "4c", 0, 0.5, 0], ["O", "4e", 0, 0, 0.1628], ["O", "8h", 0.1041, 0.7926, 0], ["O", "8h", 0.2997, 0.4002, 0], ["O", "16i", 0.0978, 0.2999, 0.3451]], "relaxed_in": "r²SCAN+U (U = 3 eV on Cu and 2.5 eV on Fe)", "starting_structure": "a guess, made by putting other elements into another crystal's structure, and relaxing or resizing it with learned potentials"}, "values": {"filled_shells": {"Cu 3d": {"electrons_per_atom": 9.0, "centre_eV": -4.11, "lower_mark_eV": -5.7, "upper_mark_eV": -1.4}, "Fe 3d": {"electrons_per_atom": 5.6, "centre_eV": -5.89, "lower_mark_eV": -7.2, "upper_mark_eV": -2.4}, "O 2p": {"electrons_per_atom": 5.2, "centre_eV": -2.29, "lower_mark_eV": -5.0, "upper_mark_eV": -0.8}}, "states_at_the_fermi_level_per_eV_per_atom": 0.065, "mean_states_per_eV_per_atom_in_ranges_from_the_fermi_level": {"−1.5 to 0 eV": 0.71, "−0.3 to 0 eV": 0.06, "0 to 0.3 eV": 0.069, "0 to 1.5 eV": 0.1}, "shares_at_the_fermi_level_percent": {"O 2p": 65, "Fe 3d": 19, "Cu 3d": 8, "Sr 4d": 2, "the rest": 6}, "states_at_the_fermi_level_per_eV_per_atom_of_its_element": {"Sr 4d": 0.005, "Cu 3d": 0.18, "Fe 3d": 0.11, "O 2p": 0.073}}, "ground_state": {"method": "r²SCAN+U", "program": "our DFT code", "energy_above_hull_meV_per_atom": 3, "magnetic_order": "ferrimagnetic", "kind_of_order_is_decided_in_this_method": false}, "notes_on_the_results": {"notes": ["Within 1.5 eV of the Fermi level the density of states, per eV and atom and averaged over about 0.1 eV, is highest (1.23) at the lower end of that range. Within 1.5 eV of the Fermi level it is lowest (0.059) at −0.15 eV.", "The remaining notes are on the crystal's structure and ground state.", "The magnetic order is undecided, since the lowest states are too close to rank with confidence.", "The Cu ions lie on a symmetry axis and, by a rough count from the net moment, may have their d level partly filled, and no run started from a Jahn–Teller distortion that alternates from ion to ion. So r²SCAN+U could have missed a gap that needs such a distortion, or an order of the orbitals or charges.", "The electrons with a U may settle in several states, and this is the lowest that a search found in this cell.", "The crystal comes out as a metal with its U, which suits insulators: a U favours moments, and an order of charges or orbitals that would open a gap can be missed."]}, "run_times": {"this_property": ["Our DFT code, r²SCAN+U single point with density of states, 2 runs (35 atoms, 6×6×6 k-mesh, 11×11×11 k-mesh for the density of states, spin-polarised): 5.8 to 6.9 min each on 16 vCPUs (Intel Xeon).", "Of these, the runs added for the analysis of the shells (methods run: r²SCAN+U) used 1.8 vCPU-hours.", "Of these, the runs added for the analysis of the Fermi level (methods run: r²SCAN+U) used 93 vCPU-minutes.", "A calculation may also rest on runs that weren't added for it."]}}